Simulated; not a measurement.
{"formula": "LaPd2Al2", "space_group": "P4/nmm", "property": "plasma frequency and Fermi velocity", "method": {"name": "r²SCAN", "program": "The DFT code and BoltzTraP2 26.3.1", "known_error": "In our tests on 28 metals, its plasma frequencies missed the measured ones by 13% in the median and were mostly too high, most of all in the magnets Fe and FeSn, at 1.7 and 2.6 times the measured."}, "notes": ["BoltzTraP2 interpolated the bands from 1680 irreducible k-points. The sums over the Fermi surface are at 300 K, without spin–orbit coupling. The plasma frequency is Drude's, unscreened. All electrons are taken to have one mean free path λ, which isn't calculated. Correlations that make electrons heavier are left out."], "values": {"plasma_frequency_eV": 4.31, "rms_fermi_velocity_1e5_m_per_s": 4.39, "resistivity_times_mean_free_path_1e-16_ohm_m2": 12.8, "lowest_plasma_frequency_eV": 2.71, "highest_plasma_frequency_eV": 4.91, "resistivity_times_mean_free_path_along_best_axis_1e-16_ohm_m2": 9.74, "resistivity_times_mean_free_path_along_worst_axis_1e-16_ohm_m2": 34.4}, "structure": {"origin_choice": 2, "cell": {"a": 4.424, "c": 10.079}, "sites": [["La", "2c", 0.25, 0.25, 0.2478], ["Pd", "2a", 0.75, 0.25, 0], ["Pd", "2c", 0.25, 0.25, 0.6295], ["Al", "2b", 0.75, 0.25, 0.5], ["Al", "2c", 0.25, 0.25, 0.8795]], "relaxed_in": "r²SCAN", "starting_structure": "a calculated one from the Materials Project"}, "ground_state": {"method": "r²SCAN", "program": "dft", "energy_above_hull_meV_per_atom": 0, "magnetic_order": "none"}, "notes_on_the_results": {"notes": ["The plasma frequency is 4.91 eV in the ab plane and 2.71 along c, with a root mean square of 4.31.", "The resistivity times λ is 9.74 × 10⁻¹⁶ Ω m² in the ab plane and 34.4 along c, with a harmonic mean of 12.8."]}, "run_times": {"this_property": ["r²SCAN single point with band energies (10 atoms, 256 k-points, bands at 50 k-points): 20 s on 4 vCPUs (Intel Xeon).", "r²SCAN single point with band energies, 9 runs (10 atoms, 256 k-points): from 4 s (bands at 115 k-points) to 46 s (bands at 840 k-points) on 16 vCPUs, summing to 2.9 min.", "BoltzTraP2, band interpolation and Boltzmann transport, 5 runs (10 atoms): from 5 s (8 bands, 50 irreducible k-points) to 26 s (9 bands, 1,680 irreducible k-points) on 4 vCPUs (AMD EPYC), summing to 51 s.", "Together these used 51 vCPU-minutes."]}}